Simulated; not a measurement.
{"formula": "CdSnP2", "space_group": "I-42d", "property": "a calculation that gave no result", "of": {"calculation": "the electrons' response", "settings": {"functional": "hse06"}}, "method": {"name": "the electrons' response in HSE06, for the crystal as relaxed in r²SCAN+rVV10", "program": "dft"}, "caution": "The crystal's structure or ground state is in some doubt; see the notes after the results.", "structure": {"cell": {"a": 5.911, "c": 11.551}, "sites": [["Cd", "4a", 0, 0, 0], ["Sn", "4b", 0, 0, 0.5], ["P", "8d", 0.2571, 0.25, 0.125]], "relaxed_in": "r²SCAN+rVV10", "starting_structure": "a calculated one from the Materials Project"}, "ground_state": {"method": "r²SCAN+rVV10", "program": "dft", "energy_above_hull_meV_per_atom": 0, "magnetic_order": "none"}, "notes_on_the_results": {"notes": ["It was stopped before it finished.", "The remaining notes are on the crystal's structure and ground state.", "At its size, the gap in r²SCAN+rVV10 is typically 20 to 40% too narrow, by our tests, and can be under half the real one."]}, "run_times": {"this_calculation": ["HSE06 single point (8 atoms, 36 k-points): 20 s on 16 vCPUs (AMD EPYC).", "HSE06 DFPT permittivity and Born charges with their ground state (8 atoms, 36 k-points): 7.2 min on 16 vCPUs (AMD EPYC).", "HSE06 DFPT permittivity and Born charges with their ground state, unfinished (8 atoms, 147 k-points): 5.0 h on 16 vCPUs (AMD EPYC).", "Together these used 82 vCPU-hours."]}}